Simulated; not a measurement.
{"formula": "MnPdPtO6", "space_group": "P-31c", "property": "refractive index and optical absorption", "method": {"name": "r²SCAN by independent particles, moved to HSE06's gap, without excitons, local fields, phonons or spin–orbit coupling", "program": "dft", "known_error": "We have no test on magnets, and in our tests on 54 other crystals with direct gaps over 1.2 eV, it missed the refractive index measured below the gap by 3% on average."}, "notes": ["HSE06 can hold up moments and open a false gap in a compound that is really a metal, as many with one d electron or a mixed valence are.", "The onsets share the error of HSE06's gap. In our tests on 44 magnetic insulators of 3d metals, HSE06 missed the measured gap, mostly an edge of absorption, by 0.7 eV on average, and was usually too wide.", "The remaining notes are on the crystal's structure and ground state.", "r²SCAN can choose the wrong magnetic order, or give one to a crystal that really has none."], "caution": "Some of these results are doubtful; see the notes after them.", "structure": {"cell": {"a": 5.022, "c": 8.227}, "sites": [["Mn", "2b", 0, 0, 0], ["Pd", "2c", "1/3", "2/3", 0.25], ["Pt", "2d", "2/3", "1/3", 0.25], ["O", "12i", -0.0001, 0.3311, 0.6198]], "relaxed_in": "r²SCAN", "starting_structure": "a calculated one from the Alexandria database"}, "values": {"refractive_index_at_long_wavelengths": 3.56, "electronic_permittivity": 12.7, "refractive_index_at_589_nm": 3.62, "refractive_index_at_589_nm_by_polarisation": {"across c": 3.74, "along c": 3.4}, "birefringence_at_long_wavelengths": 0.101, "birefringence_at_589_nm": 0.465, "abbe_number": null, "onset_of_direct_absorption_at_1_per_μm_eV": 1.38, "onset_above_band_gap_eV": 0.26, "onset_of_direct_absorption_at_10_per_μm_eV": 1.49, "direct_absorption_at_589_nm_per_μm": 31, "efficiency_of_an_ideal_solar_cell_0.5_μm_thick_by_direct_absorption_percent": 25.6}, "ground_state": {"method": "r²SCAN", "program": "dft", "energy_above_hull_meV_per_atom": 139, "magnetic_order": "antiferromagnetic"}, "notes_on_the_results": {"notes": ["Every transition is moved up by 0.84 eV, which makes the least direct gap 1.30 eV, as in HSE06. The band gap in HSE06 is 1.11 eV, and without phonons nothing is absorbed between the two.", "The transition across r²SCAN's least direct gap is weak: its Kane energy 2|p|²/m is 0.03 eV, as a mean over polarisations. That is summed over the 2 transitions within about 0.03 eV of the lowest. The first transition at that point whose mean Kane energy is 1 eV or more lies 2.07 eV higher.", "The polarisations' onsets lie close together: their spread, from where one reaches 1 per μm to where all do, is 0.04 eV.", "Up to 8 eV, the mean ε₂, smoothed by 0.1 eV, has peaks of 11 at 1.9 eV, 11 at 4.6 eV and 11 at 5.6 eV.", "Light of 589 nm lies above the direct gap, so the index there is the real part of a complex one, which we haven't tested and which can change fast with the wavelength. The mean index doesn't rise from 656 nm to 486, where it is 4.02 and 3.46, so it has no Abbe number.", "Sunlight (AM1.5G) offers 44.0 mA/cm² above the band gap of 1.11 eV, of which a film 500 nm thick on a mirror, with no reflection at its front, absorbs 34.2 by direct transitions. With only the radiative loss of a perfect absorber with that gap, a film's efficiency would be 25.6%. That is as uncertain as the absorption near the edge.", "The shift exceeds the gap that it corrects, so the strength of the absorption near the edge is uncertain. Where that absorption is strong, the index is uncertain too, even at long wavelengths. In a magnet one shift for all transitions is crude, and those within an ion's own shell, which colour many such crystals, are missing. If p, d or f levels of Pt form a band edge, spin–orbit coupling mixes them, which can brighten a weak or forbidden transition, though not one that parity forbids.", "The order of its spins splits polarisations that the given structure makes alike, so the spread of the onsets is unsure, and the birefringence may owe something to that order.", "The remaining notes are on the crystal's structure and ground state.", "A non-collinear magnetic order, of which none was calculated, is likely to be lower.", "The ground state's band edges weren't searched for again with spin–orbit coupling, so its gap with that may be too wide.", "Without a U, the gap in r²SCAN of a compound with moments on an open d shell can be several times too narrow."]}, "run_times": {"this_property": ["HSE06 single point with band energies (36 atoms, 24 k-points, bands at 7 k-points, spin-polarised): 3.7 min on 16 vCPUs (Intel Xeon).", "r²SCAN single point with independent-particle optics (36 atoms, 192 k-points, 322 bands, k·p interpolation between the k-points, spin-polarised): 5.1 min on 16 vCPUs (Intel Xeon).", "r²SCAN single point with independent-particle optics (36 atoms, 192 k-points, 1 k-point for the optics, 100 empty bands, spin-polarised): 2.4 min on 16 vCPUs (Intel Xeon).", "Together these used 3.0 vCPU-hours."]}}